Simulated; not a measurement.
{"formula": "MnAu6Ga", "space_group": "C2/m", "property": "magnetic ground state among collinear orders", "method": {"name": "r²SCAN", "program": "dft", "known_error": "On metals of V to Ni other than oxides and halides in our tests, it told rightly whether a magnet has a net moment or is an antiferromagnet in 82 of 96, made strong magnets' net moments 14% too large on average, and gave moments to 13 of 22 that have no magnetic order. Its competing phases and elements may have used any of our builds. Put on one zero, their energies agreed within 0.13 meV per atom in nine of ten, but about one magnetic run in fifty ended in another state."}, "notes": ["The moments are spins alone, and a site's is that within a sphere whose radius is about 0.4 of its atom's shortest bond.", "A label such as Au2 counts that element's sites, in the structure's order.", "The values with spin–orbit coupling rest on a further run, with no atom moved and the spins started along c. All the others leave it out.", "The polarisation is averaged over about 0.1 eV.", "Moments that are too large can reverse the polarisation's sign, as they do in iron.", "In our tests r²SCAN made most magnetic metals' net moments too large, a few by over half. A weak moment can be several times too large, and even a large one may not be real."], "caution": "Some of these results are doubtful; see the notes after them.", "values": {"magnetic_order": "ferromagnetic", "kind_of_order_is_decided_in_this_method": false, "net_moment_μB_per_formula_unit": 4.55, "magnetisation_T": 0.39, "site_moments_μB": {"Mn": 4.33, "Au2": 0.03}, "spin_polarisation_at_fermi_level_percent": 1, "with_spin_orbit": {"sizes_of_spin_moments_μB": {"Mn": 4.32}, "net_spin_moment_μB_per_formula_unit": 4.49}, "without_it_on_the_same_k_points": {"sizes_of_spin_moments_μB": {"Mn": 4.32}, "net_spin_moment_μB_per_formula_unit": 4.5}, "list_of_orders": [{"order": "parallel spins", "energy_meV_per_magnetic_atom": 0}, {"order": "spins opposed in none of the Mn–Mn pairs at 4.14 Å, none at 5.09 Å and all at 7.63 Å", "energy_meV_per_magnetic_atom": 8.0}, {"order": "spins opposed in all of the Mn–Mn pairs at 4.14 Å, half at 5.09 Å and half at 7.63 Å", "energy_meV_per_magnetic_atom": 14.2}, {"order": "spins opposed in none of the Mn–Mn pairs at 4.14 Å, all at 5.09 Å and none at 7.63 Å", "energy_meV_per_magnetic_atom": 27}]}, "structure": {"cell": {"a": 9.289, "b": 4.125, "c": 7.735, "beta": 112.06}, "sites": [["Mn", "2a", 0, 0, 0], ["Au", "4i", 0.2165, 0, 0.3637], ["Au", "4i", 0.2625, 0, 0.8805], ["Au", "4i", 0.4832, 0, 0.2626], ["Ga", "2c", 0, 0, 0.5]], "relaxed_in": "r²SCAN", "starting_structure": "a calculated one from the Alexandria database"}, "ground_state": {"method": "r²SCAN", "program": "dft", "energy_above_hull_meV_per_atom": 36}, "notes_on_the_results": {"notes": ["By their coarse meshes of k-points, the list's energies can be several meV off.", "The magnetic order is undecided, since the lowest states are too close to rank with confidence. One of them has opposed spins and no net moment, and the values are for another.", "This is the lowest state found from six collinear starts. The list's distances and energies, per Mn, are from rougher runs with fewer k-points, on the structure relaxed from parallel spins. With the two compared states relaxed and with the full k-points, the best other state lies 3.4 meV per Mn higher. The list leaves out further states, from +27 up."]}}